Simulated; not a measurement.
{"formula": "CaPdAl", "space_group": "Pnma", "property": "electric field gradients and quadrupole couplings", "method": {"name": "r²SCAN", "program": "our DFT code", "known_error": "In our tests on 74 crystals, 83 quadrupole couplings of various elements lay typically 10% from the measured ones, and within 25% four times in five, though small ones can be far off."}, "notes": ["The gradients are for atoms at rest. Vzz is the tensor's principal value of largest size. A coupling is the size of eQVzz/h, for the isotope's tabulated quadrupole moment Q (Stone, IAEA, INDC(NDS)-0833, 2021).", "The gradient at Pd is what is left of large parts that cancel. In our repeats of gradients over 0.3 × 10²¹ V/m² that passed our other checks, our DFT code's and VASP's sizes differed by over a quarter at 3 of 36 sites of Pd and 12 of 55 of Pt."], "caution": "Some of these results are doubtful; see the notes after them.", "values": {"sites": {"Ca": {"Vzz_1e21_V_per_m2": 1.64, "asymmetry": 0.02, "isotope": "43Ca", "quadrupole_coupling_size_MHz": 1.62, "highest_NQR_line_MHz": 0.347}, "Pd": {"Vzz_1e21_V_per_m2": 7.58, "asymmetry": 0.7, "isotope": "105Pd", "quadrupole_coupling_size_MHz": 121, "highest_NQR_line_MHz": 33.6}, "Al": {"Vzz_1e21_V_per_m2": -1.18, "asymmetry": 0.33, "Vzz_axis": "at 49° to its shortest bond (to Pd)", "isotope": "27Al", "quadrupole_coupling_size_MHz": 4.17, "highest_NQR_line_MHz": 1.23}}}, "structure": {"cell": {"a": 7.139, "b": 4.269, "c": 7.985}, "sites": [["Ca", "4c", 0.03, 0.25, 0.1751], ["Pd", "4c", 0.283, 0.25, 0.8758], ["Al", "4c", 0.1359, 0.25, 0.5591]], "relaxed_in": "r²SCAN", "starting_structure": "a calculated one from the Alexandria database"}, "ground_state": {"method": "r²SCAN", "program": "our DFT code", "energy_above_hull_meV_per_atom": 0, "magnetic_order": "none"}, "notes_on_the_results": {"notes": ["By Löwdin's projections, Al's p orbital along the axis of Vzz holds 0.87 electrons, and the two across it 0.74 each on average. These counts move charge from anions to cations, so they compare only between sites with like neighbours, and to about 0.03 electron. In our tests an imbalance of under 0.2 electron followed the gradient poorly.", "At Ca and Pd, a coarser mesh of k-points may change the gradient by up to a quarter, or by 0.04 × 10²¹ V/m² where it is small."]}, "run_times": {"this_property": ["Our DFT code, r²SCAN single point with electric field gradients, 2 runs (12 atoms): 8 s (400 k-points) and 14 s (792 k-points) on 16 vCPUs (AMD EPYC).", "Our DFT code, r²SCAN single point (12 atoms, 400 k-points): 15 s on 16 vCPUs (AMD EPYC).", "Together these used 9.9 vCPU-minutes."]}}